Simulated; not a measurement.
{"formula": "Zr2TiZn6", "space_group": "P6/mmm", "property": "magnetic ground state among collinear orders", "method": {"name": "r²SCAN", "program": "dft", "known_error": "On metals with no moment on V to Ni or in an f shell in our tests, it told rightly whether a magnet has a net moment or is an antiferromagnet in 4 of 7, gave moments to 7 of 18 that have no magnetic order, and made weak magnets' moments several times too large. Its competing phases and elements may have used any of our builds. Put on one zero, their energies agreed within 0.13 meV per atom in nine of ten, but about one magnetic run in fifty ended in another state."}, "notes": ["The moments are spins alone, and a site's is that within a sphere whose radius is about 0.4 of its atom's shortest bond.", "r²SCAN can give a metal moments that are too large, or that the real one lacks, and can choose the wrong order."], "caution": "Some of these results are doubtful; see the notes after them.", "values": {"magnetic_order": "antiferromagnetic", "kind_of_order_is_decided_in_this_method": true, "net_moment_μB_per_formula_unit": 0.0, "site_moments_μB": {"Zr": [0.11, -0.11], "Ti": [0.6, -0.6]}, "list_of_orders": [{"order": "the ground state's order (spins opposed in none of the Ti–Ti pairs at 3.09 Å and 2/3 at 7.42 Å)", "energy_meV_per_magnetic_atom": -6.2}, {"order": "parallel spins", "energy_meV_per_magnetic_atom": 0}, {"order": "spins opposed in half of the Ti–Ti pairs at 3.09 Å and 2/3 at 7.42 Å (0.4 μB on Ti)", "energy_meV_per_magnetic_atom": 13.6}, {"order": "no moments", "energy_meV_per_magnetic_atom": 21}]}, "structure": {"cell": {"a": 7.414, "c": 3.096}, "sites": [["Zr", "2c", "1/3", "2/3", 0], ["Ti", "1a", 0, 0, 0], ["Zn", "6k", 0.3292, 0, 0.5]], "relaxed_in": "r²SCAN", "starting_structure": "a calculated one from the Alexandria database"}, "ground_state": {"method": "r²SCAN", "program": "dft", "energy_above_hull_meV_per_atom": 61}, "notes_on_the_results": {"notes": ["By their coarse meshes of k-points, the list's energies can be several meV off.", "Spins are parallel out to 6.19 Å, and opposed in 2/3 of the Ti–Ti pairs at 7.41 Å and in 2/3 at 8.03 Å. The spins form alternating (100) layers, 6.4 Å apart.", "This is the lowest state found from seven collinear starts. The list's distances and energies, per Ti, are from rougher runs with fewer k-points, on the structure relaxed from parallel spins. With the two compared states relaxed and with the full k-points, this state lies 4.3 meV per Ti below parallel spins."]}}